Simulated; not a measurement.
{"formula": "Ti4AgGa5", "space_group": "P4/mmm", "property": "optical response and colour of a metal", "method": {"name": "r²SCAN", "program": "dft", "known_error": "In our tests on 21 metals, its reflectance near 633 nm missed the measured one by 4 percentage points in the median, but by 19 to 28 in copper, TiN and AuAl₂, and in an earlier test by 38 in VN."}, "notes": ["The spectrum is that of independent particles, without local fields or spin–orbit coupling. The free electrons' damping isn't calculated, but taken as 0.1 eV. The transitions between bands are smeared by 0.1 eV, and their lifetimes, which would smooth peaks and dips, are left out.", "A reflectance is a flat surface's at normal incidence, and the colour is that of its mirror reflection in daylight. They and ε are means over polarisations. The film is free-standing and has that mean ε, and the sunlight is AM1.5G. The sphere is far smaller than the wavelength, and a value for a range is a mean over photon energy.", "The lowest plasmon is taken as the first energy at which ε₁ rises through zero with an ε₂ under 2, or under 5 if that zero is sharp. The strongest peak of energy loss can lie far higher. Over 8 eV ε₁ often grazes zero, so the plasmon can be many eV wide, and another zero could have counted. Its energy hasn't been tested against measurement."], "structure": {"cell": {"a": 2.819, "c": 19.684}, "sites": [["Ti", "2g", 0, 0, 0.2022], ["Ti", "2g", 0, 0, 0.4003], ["Ag", "1a", 0, 0, 0], ["Ga", "1d", 0.5, 0.5, 0.5], ["Ga", "2h", 0.5, 0.5, 0.1052], ["Ga", "2h", 0.5, 0.5, 0.3016]], "relaxed_in": "r²SCAN", "starting_structure": "a calculated one from the Alexandria database"}, "values": {"unscreened_plasma_energy_of_free_electrons_eV": 4.24, "least_unscreened_plasma_energy_over_polarisations_eV": 3.42, "polarisation_of_plasmon_and_onset": "across c", "lowest_plasmon_eV": 15.3, "interband_onset_eV": null, "reflectance_percent": {"450 nm": 48, "550 nm": 48, "633 nm": 52, "650 nm": 53}, "permittivity_at_633_nm": {"ε1": 2.3, "ε2": 19}, "interband_ε2": {"0.5 eV": 34, "0.75 eV": 25, "1 eV": 23, "1.25 eV": 26, "1.5 eV": 24, "2 eV": 18, "3 eV": 16, "5 eV": 12}, "colour_CIELAB": {"L*": 75, "a*": 2, "b*": 1, "C*": 2}, "sunlight_absorbed_by_an_opaque_piece_percent": 46, "daylight_through_a_10_nm_film_percent": 25, "width_of_hyperbolic_range_eV": 0.0, "absorption_of_a_small_sphere_in_water_um2_per_um3": {"400 to 700 nm": 13, "700 to 1350 nm": 5.3}, "mean_interband_ε2_from_800_to_2500_nm": 26}, "ground_state": {"method": "r²SCAN", "program": "dft", "energy_above_hull_meV_per_atom": 53, "magnetic_order": "none"}, "notes_on_the_results": {"notes": ["The free electrons' plasma energy is 4.24 eV (4.6 across c and 3.4 along c). The plasmon is given for light polarised across c, where the crystal conducts best. That polarisation's ε₁ first rises through zero at 1.03 eV, but with an ε₂ of 25 that is too damped to count as a plasmon. The lowest zero that is sharp, or has little loss, is the plasmon at 15.30 eV.", "For light polarised across c, the ε₂ of the transitions between bands is already over 1 at 0.3 eV, the lowest energy that is looked at, so no onset is given. A clear window, in which it stays under 1 just above the plasmon, is looked for only where the plasmon lies under 5 eV.", "At 633 nm, by axis, ε is 4.0 + 21i across c and −1.1 + 16i along c.", "The absorption of a small sphere of it in water has no strong, clear peak between 0.5 and 5 eV, but rises to 43 μm² per μm³ by 5 eV. The sphere's plasmon needs ε₁ near −3.5 and a small ε₂.", "From 1.48 eV to 2.02 eV, ε₁ is negative for one polarisation and positive for another, and that is the widest of several such stretches. But to count as hyperbolic it has to be larger in size than ε₂ in both, and no such range is 0.05 eV wide. Within that stretch it comes nearest at 1.76 eV, where ε is 7.1 + 23i across c and −4.5 + 21i along c."]}, "run_times": {"this_property": ["r²SCAN single point with independent-particle optics (10 atoms, 484 k-points, 242-point k-mesh for the optics, 136 bands, k·p interpolation between the k-points): 2.7 min on 4 vCPUs (Intel Xeon)."]}}